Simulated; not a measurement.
{"fragment": "CH2C", "formula": "C2H2", "face": "NiAl(110)", "about": "Part of a network of reactions for the thermal atomic layer deposition of NiAl on itself. The slab was cut from the crystal at rev-vdW-DF2's lattice (a = 2.881 Å), and is 6.2 Å thick, with its lowest 50% of atoms held and Al and Ni outermost. In rev-vdW-DF2 it had the lowest surface energy of 8 endings of 5 low-index faces that aren't polar, each in its smallest cell, at chemical potentials midway between those of the film's equilibria with its two neighbouring solids. In rev-vdW-DF2's tests of this slab with Cl, CO and an adatom, a finer k-mesh than the energies' moved an energy of adsorption by up to 0.02 eV (1.2%), a wider cell (where the site was the same) by 0.01 eV (1.1%), and more held layers by 0.04 eV (2.9%), where the percentages are of those energies' mean size.", "method": "Plane-wave PAW DFT. rev-vdW-DF2 made the structures and vibrations, from starts that learned potentials proposed, and r²SCAN+rVV10, optB88-vdW and RPBE are single points on those structures. optB88-vdW is close kin to rev-vdW-DF2, so their agreement shows little, and RPBE has no dispersion, so it binds large fragments too weakly. A star marks what is adsorbed. Each fragment is alone in its cell on a clean face, where a film that grows is crowded and rough. Energies are electronic, with no zero-point energy unless they say so. The slab is Al32Ni32, with its lowest 32 atoms held, in a cell of 0.94 nm² by 22.5 Å, with a dipole correction. Its k-mesh is 2×2 shifted for structures and 3×3 for energies, which are extrapolated from a Gaussian smearing of 0.2 eV. Each energy had a search for lower electronic states. rev-vdW-DF2's also tested for a magnet, and the other methods have spin only where it found one. Free molecules and solids were relaxed in rev-vdW-DF2 too, in cells and meshes of their own, and each method has one cutoff for them and the slab. Atoms count as bonded within 1.22 times the sum of their covalent radii plus 0.1 Å, and hollows of different stacking aren't told apart. Wavenumbers are with the slab held still, so by the reduced mass the stretch of a bond to one of its atoms is too low, by up to about half where that atom is much the lighter.", "search": "The learned potential PET-MAD relaxed 40 starts, which were made by docking it at random sites. It then tried 16 changes to the lowest. Another learned potential relaxed 96 more starts. DFT relaxed 3 of the proposed structures.", "known_errors": ["Against 9 binding energies of H, O and small molecules on Ru, Rh and Ir, derived from measurements, the mean absolute error was 0.33 eV (29% of the mean size) in rev-vdW-DF2, 0.49 (43%) in r²SCAN+rVV10, 0.33 (29%) in optB88-vdW and 0.29 (25%) in RPBE. In rev-vdW-DF2, all of them were too strong. RPBE's error is mostly that of NH₃ and two alkanes, which it binds too weakly or not at all. In rev-vdW-DF2, 7 differences between them of over 0.2 eV (0.61 on average) were 25% off, and 100% had the right sign. So rev-vdW-DF2 missed our pass mark (0.2 eV and 25%, with differences under 50% off and 85% right in sign). Trends between faces are barely tested. No measured case had a halogen, a precursor or a large ligand, or was on Mo or a compound.", "A random 75 early fragments were searched again, about three times as hard and from another seed. In rev-vdW-DF2 that found a state over 0.1 eV lower (3% of a mean formation energy) in 6 of them, by at most 0.8 eV. The larger ones among them had had about 50 to 65 starts on PET-MAD, where later ones have 112."], "formation_energy_eV": {"reaction": "2 CH4(g) → CH2C* + 3 H2(g)", "rev-vdW-DF2": 2.65, "r²SCAN+rVV10": 2.82, "optB88-vdW": 2.67, "RPBE": 3.32, "range": "0.67 eV, 23% of their mean size (0.17 eV without RPBE)", "signs": "agree"}, "in_rev-vdW-DF2": {"bonded": "C to 2 Al and 2 Ni; C to 1 Ni", "bonds_to_the_slab_Å": {"C1–Ni(s)": [1.9, 1.96], "C1–Al(s)": [2.19, 2.19], "C2–Ni(s)": [2.13]}, "own_bonds_Å": {"C1–C2": 1.41, "C2–H3": 1.1, "C2–H4": 1.1}, "bader_charge_e": -1.3, "bader_charges_e": {"C1": -1.23, "C2": -0.11, "H3": 0.03, "H4": 0.03}, "work_function_eV": {"clean": 4.89, "with_it": 4.68}, "d_band_centre_of_the_bonded_atoms_when_clean_eV": -1.53, "largest_move_of_a_slab_atom_Å": 0.37, "wavenumbers_cm-1": "134 219 250 344 485 638 875 996 1257 1451 2966 3027", "poses_and_their_eV_above_it_on_the_structures_mesh": [["C to 2 Al and 2 Ni; C to 1 Ni", 0.0], ["C to 2 Al and 2 Ni; C to 1 Al", 0.19], ["C to 1 Al and 2 Ni; C to 1 Al", 0.24]], "structure_Å": "C1 0.00 0.00 0.91; C2 -0.55 -0.77 1.95; H3 -1.45 -0.46 2.50; H4 0.04 -1.52 2.50; Al(s) -1.59 1.19 -0.01; Al(s) 1.65 -1.10 -0.01; Ni(s) 0.98 1.39 0.07; Ni(s) -0.99 -1.40 -0.03"}, "run_times": ["a search for a fragment's poses with the learned potential PET-MAD (68 atoms): 78 s on 16 vCPUs (AMD EPYC).", "relaxations with a learned potential, and not DFT (68 atoms): 7 s on one shared H100.", "rev-vdW-DF2 relaxation of a slab, 4 runs (64 to 68 atoms): 23 to 38 s each on 16 vCPUs (AMD EPYC).", "rev-vdW-DF2 single point on a slab, with a search for lower electronic states, 3 runs (64 to 68 atoms): 11 to 193 s each on 16 vCPUs (AMD EPYC).", "r²SCAN+rVV10 single point on a slab, with a search for lower electronic states, 2 runs (64 to 68 atoms): 71 to 95 s each on 16 vCPUs (AMD EPYC).", "optB88-vdW single point on a slab, with a search for lower electronic states, 2 runs (64 to 68 atoms): 18 to 24 s each on 16 vCPUs (AMD EPYC).", "RPBE single point on a slab, with a search for lower electronic states, 2 runs (64 to 68 atoms): 17 to 24 s each on 16 vCPUs (AMD EPYC).", "rev-vdW-DF2 force constants of an adsorbate by finite differences in the DFT code (68 atoms): 236 s on 16 vCPUs (AMD EPYC)."]}